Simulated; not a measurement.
{"material": "amorphous SiO₂/largely crystalline HfO₂ with an oxide layer of 75% Zr and 25% Al", "family": "dipole layers between amorphous silica and largely crystalline hafnia", "design": {"dopant": "Zr", "codopant": "Al", "share": 25}, "added_cations_1e14_per_cm2": {"Al": 1.81, "Zr": 5.44}, "method": "Learned potentials made this structure. NEP89 quenched the two films, and PET-MAD relaxed them, and then, with every mass set to 25 u, melted the middle of the stack at 5000 K, held it at 3200 K for 4.5 ps, cooled it to 1400 K in 9 ps and then to 100 K, and relaxed it. r²SCAN at 500 eV (PAW, Γ point, dipole correction) then relaxed it for up to 12 steps, towards 0.12 eV/Å. Atoms tagged 0 stayed where the potentials put them, and those tagged 2 moved as one body. The undoped stacks' and crystalline oxides' values were calculated beforehand in the DFT code, with the same PAW files. A threshold shift is the vacuum step of a blank, which is the same stack with a layer of HfO₂, less this stack's.", "check_against_measurements": "This method missed its check: for six elements, differences between mean shifts were 0.32 V off, where 0.25 was allowed and predicting no change gives 0.44. That supports a large change's direction, and not its size. The other quantities are unchecked. Measured with Al alone, in other stacks: +40 mV for each 10¹⁴/cm² (Suarez-Segovia et al., IEEE Electron Device Letters), and +0.12 V for 0.56 nm of its oxide (Zheng et al., IEEE Transactions on Electron Devices, 2022). No measured shift was compared for Zr.", "limits": "There is no silicon channel, gate metal or fixed charge, and the layer was put at the interface by hand. The potentials have no explicit long-range electrostatics. PET-MAD's energies favour large dipoles more than r²SCAN's do, so it probably exaggerates differences between layers. The slab's free faces can set its gap. The melt's height is fixed by an assumed volume for each oxide, which the added thickness mostly repeats.", "note": "This is one small glass. Its step scatters from glass to glass by 0.6 to 1.2 V, depending on the layer, so only the mean of many is a prediction. A state's shares are as the DFT code divides it among the atoms, and another division would give other shares.", "zero_of_the_shifts": "The blank only adds HfO₂ to HfO₂, which should shift nothing, yet its vacuum step lies 0.26 ± 0.05 V from that of the stack with no layer, for an unknown cause. So the zero of these shifts is unsure by about that much, and those from the blank were mostly more negative than the measured ones. This layer's mean shift is negative from the blank and positive from the stack with no layer, so the calculation doesn't show which way it moves a threshold.", "threshold_shift_of_all_cells_V": {"mean": -0.049, "standard_error": 0.066, "cells": 128, "mean_from_the_stack_with_no_layer": 0.216}, "r2SCAN": {"vacuum_step_hafnia_less_silica_eV": -0.759, "slab_gap_eV": 3.907, "highest_filled_state_shares": {"O": 0.95, "Si": 0.0, "Hf": 0.02, "Zr": 0.03, "Al": 0.0}, "lowest_empty_state_shares": {"O": 0.43, "Si": 0.0, "Hf": 0.52, "Zr": 0.05, "Al": 0.0}, "threshold_shift_V": 0.305, "largest_force_left_eV_per_angstrom": 0.047, "dopants": {"Al": {"effective_coordination_number": 3.46, "oxygen_bond_angstrom": 1.749, "share_of_its_oxygens_on_Si": 0.33, "share_of_its_oxygens_on_Hf": 0.0}, "Zr": {"effective_coordination_number": 5.55, "oxygen_bond_angstrom": 2.085, "share_of_its_oxygens_on_Si": 0.26, "share_of_its_oxygens_on_Hf": 0.61}}, "Si_O_Si_bridges": 44, "oxygens_on_one_Si": 8, "O_O_bonds": 0}, "structure_from_the_learned_potentials": {"cell_angstrom": [10.5, 10.5, 29.0], "elements": "O O Si Si Si O O O Si O O Si O O Si O Si O Si Si O O O O O Si O Si O O O O Si O Si Si O O Si O O O O Si O O O O O O Si O O Si O O O O O O Si O Si O Si Si O O O Si Si O O O O O O O Hf O O Hf O Hf O Hf Hf O Hf O Hf Hf O O Hf O O O Hf O O O O O O Hf O O Hf O O Hf O O Hf O Hf O Hf O Hf Hf Hf O Hf O Hf O O O Hf O O O O O O O O O Hf O O Hf Zr O O Zr Zr Al Al O O O O O Zr O O O O O O Zr Zr O O", "tags": "11100011100110011011101000011110000000100010011110101111001111101011100022111121112122111221121122212221122111211111211112212211121212112211111211111111111111111111111", "positions_angstrom": [[4.22, 8.359, 11.779], [9.369, 0.872, 10.494], [0.454, 6.023, 10.821], [5.177, 0.056, 6.768], [10.236, 8.836, 7.154], [8.065, 0.122, 8.467], [2.991, 4.12, 11.825], [3.337, 0.211, 12.836], [7.489, 0.93, 14.04], [1.141, 4.42, 7.547], [4.697, 5.555, 5.587], [1.694, 3.293, 11.4], [8.151, 4.981, 14.019], [2.021, 5.082, 5.183], [1.091, 3.98, 5.981], [1.227, 6.963, 11.83], [3.876, 9.941, 11.48], [6.965, 6.523, 6.731], [9.093, 10.041, 9.594], [4.792, 5.006, 9.352], [1.02, 6.258, 9.324], [5.476, 10.496, 8.331], [7.946, 6.87, 9.08], [4.266, 1.364, 6.369], [8.49, 2.088, 6.738], [3.159, 6.142, 5.713], [2.283, 10.496, 5.397], [5.594, 0.943, 9.686], [1.364, 2.245, 12.575], [1.787, 2.38, 10.074], [4.873, 6.569, 9.856], [9.384, 10.019, 6.358], [2.674, 8.983, 5.911], [4.204, 9.258, 6.488], [2.622, 1.268, 6.381], [8.585, 3.684, 6.394], [8.774, 4.814, 7.575], [2.877, 6.382, 7.3], [2.741, 1.254, 9.437], [6.706, 0.15, 6.162], [2.934, 7.616, 5.029], [1.292, 8.655, 6.743], [8.826, 0.461, 14.808], [8.154, 0.487, 6.889], [1.854, 2.555, 5.803], [8.564, 8.902, 10.632], [3.206, 4.681, 9.178], [5.309, 10.498, 10.978], [4.256, 1.869, 9.48], [9.471, 7.399, 6.961], [4.581, 4.286, 12.075], [7.084, 4.106, 5.804], [6.789, 7.275, 11.484], [8.169, 1.753, 11.226], [6.912, 1.8, 10.135], [0.199, 5.175, 13.701], [10.009, 3.853, 5.548], [5.543, 4.683, 7.951], [4.834, 5.862, 12.44], [9.312, 6.26, 11.137], [8.146, 7.338, 10.606], [5.326, 4.131, 10.612], [2.116, 1.159, 13.517], [2.164, 1.002, 7.941], [5.165, 7.059, 11.392], [2.068, 5.464, 8.364], [7.664, 0.807, 12.46], [2.79, 10.35, 10.308], [5.01, 3.202, 13.172], [8.352, 6.4, 7.593], [6.032, 5.204, 6.477], [10.206, 9.215, 8.734], [9.324, 3.224, 22.326], [1.818, 10.084, 21.707], [10.003, 9.286, 19.097], [0.757, 6.857, 18.831], [7.346, 8.759, 20.547], [5.366, 3.784, 15.964], [3.261, 8.485, 22.156], [6.728, 5.89, 15.944], [8.018, 7.056, 18.671], [1.664, 3.531, 16.53], [9.903, 8.568, 23.971], [5.839, 3.651, 21.298], [1.849, 1.49, 23.632], [3.03, 1.448, 21.969], [0.854, 8.568, 17.677], [4.944, 5.563, 21.127], [4.747, 5.8, 16.291], [4.078, 3.266, 22.122], [8.636, 1.305, 22.122], [0.597, 0.185, 20.06], [5.916, 8.95, 18.455], [6.76, 4.641, 22.867], [5.996, 10.336, 21.098], [2.056, 9.913, 18.737], [9.715, 6.918, 22.085], [7.162, 7.631, 23.897], [5.886, 6.505, 22.946], [0.271, 10.165, 16.511], [9.829, 10.06, 21.831], [1.454, 3.44, 21.833], [1.93, 8.536, 23.786], [6.64, 1.928, 21.859], [8.056, 2.717, 17.274], [0.575, 6.811, 23.546], [1.672, 6.7, 21.847], [4.899, 0.951, 19.673], [9.586, 5.79, 18.477], [2.441, 4.714, 20.039], [1.842, 4.915, 23.855], [8.028, 9.127, 18.74], [0.168, 1.608, 18.446], [9.494, 7.7, 13.72], [9.597, 1.363, 16.798], [7.812, 0.144, 17.369], [8.669, 5.128, 22.087], [2.947, 5.008, 17.097], [6.721, 1.771, 18.504], [10.059, 7.687, 16.396], [2.797, 6.243, 18.826], [2.972, 5.061, 22.147], [0.461, 3.273, 23.527], [7.625, 0.593, 19.879], [8.332, 8.428, 22.492], [9.845, 1.308, 23.814], [3.558, 0.626, 18.097], [9.557, 4.677, 20.182], [10.095, 1.763, 20.734], [7.328, 10.221, 22.49], [5.768, 7.234, 19.876], [9.865, 5.099, 23.867], [2.219, 1.65, 20.135], [5.346, 8.276, 21.709], [7.281, 6.534, 21.371], [3.575, 7.688, 20.13], [3.891, 6.651, 23.207], [4.257, 10.409, 22.394], [7.681, 8.589, 15.743], [1.405, 8.098, 14.395], [0.779, 3.259, 19.842], [6.422, 3.5, 19.444], [2.722, 2.224, 17.438], [0.637, 10.158, 23.42], [6.002, 9.586, 16.387], [0.039, 2.69, 15.722], [5.396, 1.231, 17.05], [3.202, 8.216, 15.307], [7.537, 4.046, 15.748], [0.61, 6.836, 13.451], [9.346, 4.464, 12.821], [4.863, 6.247, 18.329], [6.06, 0.261, 14.548], [8.682, 3.149, 11.843], [5.144, 7.866, 15.872], [2.891, 2.019, 14.692], [8.49, 6.819, 15.328], [0.973, 0.136, 13.924], [2.568, 7.677, 17.133], [3.485, 6.312, 14.861], [9.044, 5.228, 16.628], [3.786, 10.004, 16.347], [0.586, 4.233, 18.059], [4.946, 2.154, 14.898], [10.183, 9.374, 14.732], [0.496, 4.397, 11.161], [7.152, 2.428, 14.548]]}, "structure_after_r2SCAN": {"cell_angstrom": [10.5, 10.5, 29.0], "elements": "O O Si Si Si O O O Si O O Si O O Si O Si O Si Si O O O O O Si O Si O O O O Si O Si Si O O Si O O O O Si O O O O O O Si O O Si O O O O O O Si O Si O Si Si O O O Si Si O O O O O O O Hf O O Hf O Hf O Hf Hf O Hf O Hf Hf O O Hf O O O Hf O O O O O O Hf O O Hf O O Hf O O Hf O Hf O Hf O Hf Hf Hf O Hf O Hf O O O Hf O O O O O O O O O Hf O O Hf Zr O O Zr Zr Al Al O O O O O Zr O O O O O O Zr Zr O O", "tags": "11100011100110011011101000011110000000100010011110101111001111101011100022111121112122111221121122212221122111211111211112212211121212112211111211111111111111111111111", "positions_angstrom": [[4.17, 8.314, 11.781], [9.36, 0.799, 10.524], [0.393, 5.95, 10.782], [5.177, 0.056, 6.768], [10.236, 8.836, 7.154], [8.065, 0.122, 8.467], [2.91, 4.091, 11.802], [3.263, 0.216, 12.8], [7.334, 0.68, 14.011], [1.141, 4.42, 7.547], [4.697, 5.555, 5.587], [1.618, 3.245, 11.393], [8.09, 4.742, 14.043], [2.021, 5.082, 5.183], [1.091, 3.98, 5.981], [1.187, 6.796, 11.854], [3.822, 9.893, 11.476], [6.965, 6.523, 6.731], [9.072, 10.005, 9.587], [4.771, 4.97, 9.352], [1.018, 6.248, 9.316], [5.476, 10.496, 8.331], [7.878, 6.876, 9.048], [4.266, 1.364, 6.369], [8.49, 2.088, 6.738], [3.159, 6.142, 5.713], [2.283, 10.496, 5.397], [5.558, 0.904, 9.708], [1.267, 2.214, 12.584], [1.747, 2.308, 10.092], [4.829, 6.533, 9.856], [9.384, 10.019, 6.358], [2.674, 8.983, 5.911], [4.204, 9.258, 6.488], [2.622, 1.268, 6.381], [8.585, 3.684, 6.394], [8.774, 4.814, 7.575], [2.877, 6.382, 7.3], [2.719, 1.212, 9.447], [6.706, 0.15, 6.162], [2.934, 7.616, 5.029], [1.292, 8.655, 6.743], [8.643, 0.174, 14.797], [8.154, 0.487, 6.889], [1.854, 2.555, 5.803], [8.498, 8.878, 10.599], [3.193, 4.639, 9.15], [5.258, 10.447, 10.985], [4.228, 1.833, 9.506], [9.471, 7.399, 6.961], [4.498, 4.237, 12.078], [7.084, 4.106, 5.804], [6.743, 7.235, 11.467], [8.127, 1.614, 11.258], [6.886, 1.734, 10.165], [0.191, 4.946, 13.729], [10.009, 3.853, 5.548], [5.543, 4.683, 7.951], [4.786, 5.814, 12.439], [9.284, 6.268, 11.036], [8.098, 7.312, 10.58], [5.272, 4.089, 10.624], [1.974, 1.06, 13.486], [2.164, 1.002, 7.941], [5.121, 7.014, 11.392], [2.068, 5.464, 8.364], [7.582, 0.619, 12.436], [2.76, 10.286, 10.28], [4.872, 3.12, 13.174], [8.352, 6.4, 7.593], [6.032, 5.204, 6.477], [10.206, 9.215, 8.734], [9.045, 2.836, 22.308], [1.54, 9.697, 21.689], [9.765, 8.957, 19.029], [0.514, 6.546, 18.764], [7.066, 8.386, 20.539], [5.24, 3.477, 15.982], [2.982, 8.097, 22.138], [6.572, 5.596, 15.899], [7.881, 6.75, 18.631], [1.466, 3.215, 16.454], [9.624, 8.181, 23.953], [5.555, 3.27, 21.29], [1.57, 1.102, 23.614], [2.751, 1.061, 21.951], [0.626, 8.276, 17.619], [4.669, 5.179, 21.122], [4.595, 5.474, 16.296], [3.799, 2.879, 22.104], [8.357, 0.918, 22.103], [0.346, -0.181, 20.042], [5.696, 8.607, 18.423], [6.481, 4.253, 22.848], [5.72, 9.985, 21.091], [1.822, 9.591, 18.688], [9.436, 6.531, 22.067], [6.883, 7.244, 23.879], [5.607, 6.117, 22.928], [0.128, 9.922, 16.436], [9.55, 9.672, 21.813], [1.175, 3.053, 21.814], [1.651, 8.149, 23.768], [6.346, 1.538, 21.852], [7.833, 2.407, 17.28], [0.297, 6.423, 23.528], [1.394, 6.312, 21.829], [4.658, 0.605, 19.628], [9.392, 5.423, 18.498], [2.186, 4.35, 20.019], [1.563, 4.528, 23.837], [7.778, 8.792, 18.759], [-0.112, 1.265, 18.453], [9.389, 7.455, 13.662], [9.373, 1.05, 16.785], [7.584, -0.197, 17.351], [8.39, 4.74, 22.069], [2.745, 4.663, 17.05], [6.482, 1.437, 18.482], [9.88, 7.506, 16.247], [2.527, 5.858, 18.773], [2.694, 4.673, 22.129], [0.182, 2.885, 23.508], [7.38, 0.242, 19.876], [8.053, 8.04, 22.474], [9.566, 0.92, 23.796], [3.318, 0.307, 18.05], [9.326, 4.297, 20.181], [9.874, 1.38, 20.756], [7.05, 9.834, 22.472], [5.473, 6.889, 19.868], [9.586, 4.711, 23.849], [1.971, 1.276, 20.116], [5.067, 7.888, 21.691], [7.004, 6.156, 21.348], [3.302, 7.309, 20.101], [3.612, 6.264, 23.189], [3.978, 10.021, 22.376], [7.395, 8.311, 15.571], [1.299, 7.931, 14.322], [0.541, 2.884, 19.811], [6.188, 3.138, 19.451], [2.409, 1.89, 17.457], [0.358, 9.77, 23.402], [5.804, 9.298, 16.341], [-0.251, 2.44, 15.717], [5.162, 0.944, 17.003], [3.039, 7.872, 15.328], [7.424, 3.78, 15.759], [0.513, 6.623, 13.438], [9.336, 4.174, 12.965], [4.617, 5.883, 18.328], [5.887, 0.03, 14.488], [8.665, 2.971, 11.915], [4.948, 7.539, 15.961], [2.698, 1.883, 14.731], [8.316, 6.594, 15.274], [0.836, 0.004, 13.812], [2.323, 7.333, 17.107], [3.336, 5.981, 14.852], [8.887, 4.995, 16.612], [3.576, 9.687, 16.311], [0.386, 3.898, 18.036], [4.805, 1.944, 14.831], [10.095, 9.167, 14.631], [0.418, 4.319, 11.087], [7.008, 2.184, 14.515]]}, "run_times": ["melt and quench of 2 cells with the learned potential PET-MAD, 64 runs (167 atoms): 2,811 to 7,148 s each on 4 vCPUs (AMD EPYC, Intel Xeon).", "r²SCAN relaxation, 128 runs (167 atoms): 130 to 963 s each on 16 vCPUs (AMD EPYC, Intel Xeon).", "HSE06 single point, 4 runs (167 atoms): 444 to 1,041 s each on 16 vCPUs (AMD EPYC, Intel Xeon)."]}